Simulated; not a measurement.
{"property": "binding energies and charge levels of a defect pair", "host": "4H-SiC", "formula": "SiC", "space_group": "P6_3mc", "defect": "P on a site of Si next to S on a site of C", "symbol": "P_Si–S_C", "method": "The defects' values and the gaps are calculated by DFT, and not measured. The main ones are the hybrid HSE06's, with r²SCAN's beside them where those were obtained. The program is the DFT code, a plane-wave PAW code, at 420 eV, with one mean-value k-point in each supercell. In every functional the cell is held at r²SCAN's lattice, and the host's sites and the distances between them are r²SCAN's. At each charge r²SCAN relaxed many starts in the small cell (sites, bonds made or broken, spins and random moves), and the best of those in the main cell. HSE06 then relaxed the best few at the charges that might be stable, with further starts where a carrier might settle on one atom. In the main cell the lowest states' energies add r²SCAN's change from that k-point to a 2×2×2 mesh. Charged cells have Kumagai and Oba's correction (Phys. Rev. B 89, 195205), by our own code, with the static permittivity. Band edges are the perfect crystal's in the same functional, a hybrid's from a coarse mesh plus r²SCAN's change to a fine one, and they aren't shifted to the measured gap. As a check of the size, r²SCAN's lowest structures were relaxed again in the large cell. There is no spin–orbit coupling, dispersion term or vibrational energy. Each run's spin is collinear and fixed. Open shells with no net spin were tried only on dangling bonds in a covalent crystal, or where some moments had turned over by themselves. Holes on separate anions were mostly tried only with parallel spins, so their net spin is undecided.", "known_error": "Against 60 measured levels of pairs, most of them in Si and none a deep one in an oxide, this method's HSE06 missed by 0.09 eV on average and by at most 0.42, so close levels or spins may be in the wrong order, and 14 of the 60 came out metastable or at or beyond a band's edge. Against 18 measured binding energies HSE06 missed by 0.21 eV on average and by at most 0.74, nearly always binding too strongly. Other functionals' values weren't checked against measurements. Levels in wide-gap oxides and nitrides are probably less sure, since they move with the share of exact exchange. The large cell moved about 95% of r²SCAN's levels and bindings by 0.09 eV or less, though it tends to move a layered host's further. Searching 61 defects again, with three times the random moves, found a lower state in HSE06 for 5 of them, by 0.2 to 0.5 eV, and at 7 of 183 stable charges.", "definitions": "The two parts are nearest neighbours of their kinds of site, and an interstitial lies beside its partner or on an atom beside it. A binding energy is the separate parts' energy less the pair's, so it's positive where they attract. At a fixed charge the parts share it in the cheapest way that their counted states allow, which may leave a hole (h⁺) or an electron (e⁻) to the crystal. At a given Fermi level each has its own stable charge, and electrons come and go at that level. A neutral defect is the lowest of its neutral state and its charged ones with their carriers given to the crystal, at the band's edge or self-trapped. Each charge has the lowest sites, shape and spin that were found for it, so a level may join states on unlike sites. Levels are thermodynamic. Stable charges, structures and unlabelled values are HSE06's. A level at or just beyond an edge is of a localised state, and may lie inside the real gap, above all where HSE06's is too narrow. Another functional's values are for the same charges, from its own valence band, and may lie outside its own gap. They're left out where no such state was obtained in it, or its lowest isn't counted. A state isn't counted if a carrier has over 30% of its weight spread on the far half of the atoms, so shallow, hydrogen-like levels are missing, and such a donor or acceptor shows as charged across the gap. Nor is one in which the host breaks down at an extreme charge, by joining its anions with more holes than the parts bring or by further atoms leaving their sites, though most that have a milder charge's shape do count, as do most pairs with v_O at +2. Such states weren't searched in full. A state's energy is its cell's less the perfect cell's, with its electrons exchanged at the valence band's top and no reservoir for its atoms. Its nearest atoms are in Å from its middle. An atom's moment is the spin in its share of the cell, which can be a neighbour's dangling bond's. A small v is a vacancy.", "notes_with_values_in_HSE06_unless_they_name_another_method": ["Some of these results are doubtful; see the notes after them."], "band_gap_eV": {"HSE06": 3.14, "r2SCAN": 2.6}, "binding_energies": {"at_fixed_charge": [{"reaction": "P_Si(+1) + S_C(+2) → P_Si–S_C(+3)", "binding_eV": {"HSE06": -1.39, "r2SCAN": -1.34, "r2SCAN_in_the_large_cell": -1.33}}, {"reaction": "P_Si(+1) + S_C(+1) → P_Si–S_C(+2)", "binding_eV": {"HSE06": -0.16, "r2SCAN": -0.16, "r2SCAN_in_the_large_cell": -0.17}}, {"reaction": "P_Si(+1) + S_C(0) → P_Si–S_C(+1)", "binding_eV": {"HSE06": 1.22, "r2SCAN": 1.15, "r2SCAN_in_the_large_cell": 1.13}}], "by_fermi_level_in_HSE06": [{"fermi_level": "the valence band's top", "reaction": "P_Si(+1) + S_C(+2) → P_Si–S_C(+3)", "binding_eV": {"HSE06": -1.39}}, {"fermi_level": "mid-gap", "reaction": "P_Si(+1) + S_C(+2) + 2 e⁻ → P_Si–S_C(+1)", "binding_eV": {"HSE06": -0.98}}, {"fermi_level": "the conduction band's bottom", "reaction": "P_Si(+1) + S_C(0) → P_Si–S_C(+1)", "binding_eV": {"HSE06": 1.22}}], "between_neutral_defects_in_HSE06": {"binding_eV": {"HSE06": 1.22}, "with_their_carriers_in_the_crystal": ["P_Si–S_C(+1)", "P_Si(+1)"]}, "further_apart_in_r2SCAN": {"charge": 3, "about": "Some pairings beyond nearest neighbours, on the nearest pair's kinds of site, each relaxed once at its spin, with no search. A negative energy means that it's bound more strongly.", "pairings": [{"sites_apart_Å": 3.61, "energy_above_the_nearest_pair_eV": {"r2SCAN": -0.59}}]}}, "stable_charges_in_HSE06": [3, 2, 1], "charge_transition_levels": [{"transition": "(+3/+2)", "above_valence_band_eV": {"HSE06": 1.34, "r2SCAN": 0.9, "r2SCAN_in_the_large_cell": 0.91}, "below_conduction_band_in_HSE06_eV": 1.8}, {"transition": "(+2/+1)", "above_valence_band_eV": {"HSE06": 1.38, "r2SCAN": 1.04, "r2SCAN_in_the_large_cell": 1.05}, "below_conduction_band_in_HSE06_eV": 1.76}], "parts_alone": {"P_Si": {"stable_charges_in_HSE06": [1], "charge_transition_levels": []}, "S_C": {"stable_charges_in_HSE06": [2, 1, 0], "charge_transition_levels": [{"transition": "(+2/+1)", "above_valence_band_eV": {"HSE06": 2.57, "r2SCAN": 2.08, "r2SCAN_in_the_large_cell": 2.08}, "below_conduction_band_in_HSE06_eV": 0.57}, {"transition": "(+1/0)", "above_valence_band_eV": {"HSE06": 2.77, "r2SCAN": 2.35, "r2SCAN_in_the_large_cell": 2.34}, "below_conduction_band_in_HSE06_eV": 0.37}]}}, "states": [{"method": "HSE06, with r²SCAN's change to the finer mesh in its energy", "charge": 3, "stable_for_fermi_levels_eV": [0.0, 1.34], "net_spin_μB": 0, "structure": "One P lies on a 4-fold site of Si, with 3 C at 1.76 to 1.77 Å and 1 S at 2.14 Å. One S lies on a 4-fold site of C, with 1 P at 2.14 Å and 3 Si at 2.21 to 2.22 Å. Those two atoms are 2.14 Å apart.", "energy_eV": {"HSE06": -771.929}, "of_which_Kumagai_Oba_correction_eV": 1.737, "nearest_atoms": ["P 0.00 1.01 0.36", "S 0.00 -1.01 -0.36", "C 1.49 1.64 -0.34", "C -1.49 1.64 -0.33", "C 0.00 0.78 2.11", "Si 1.79 -2.06 0.37", "Si -1.80 -2.06 0.37", "Si 0.00 -1.03 -2.58"], "next_state_found": {"method": "HSE06, with r²SCAN's change to the finer mesh in its energy", "higher_by_eV": {"HSE06": 0.03}, "net_spin_μB": 0, "structure": "One P lies on a 4-fold site of Si, with 3 C at 1.77 to 1.78 Å and 1 S at 2.14 Å. One S lies on a 4-fold site of C, with 1 P at 2.14 Å and 3 Si at 2.21 to 2.23 Å. Those two atoms are 2.14 Å apart."}}, {"method": "HSE06, with r²SCAN's change to the finer mesh in its energy", "charge": 2, "stable_for_fermi_levels_eV": [1.34, 1.38], "net_spin_μB": 1, "structure": "One P lies 0.55 Å from a 4-fold site of Si, with 3 C at 1.78 Å and 1 S at 2.40 Å. One S lies on a 4-fold site of C, with 3 Si at 2.16 to 2.17 Å and 1 P at 2.40 Å. Those two atoms are 2.40 Å apart. Its largest moments, in μB, are 0.41 on P.", "energy_eV": {"HSE06": -770.587}, "of_which_Kumagai_Oba_correction_eV": 0.823, "nearest_atoms": ["P 0.00 1.13 0.40", "S 0.00 -1.13 -0.40", "C -1.53 1.52 -0.40", "C 1.53 1.52 -0.40", "C 0.00 0.64 2.11", "Si 1.75 -2.19 0.30", "Si -1.76 -2.19 0.30", "Si 0.00 -1.18 -2.57"], "next_state_found": {"method": "HSE06, with r²SCAN's change to the finer mesh in its energy", "higher_by_eV": {"HSE06": 0.02}, "net_spin_μB": 1, "structure": "One S lies on a 4-fold site of C, with 3 Si at 2.16 to 2.18 Å and 1 P at 2.42 Å. One P lies 0.57 Å from a 4-fold site of Si, with 3 C at 1.78 Å and 1 S at 2.42 Å. Those two atoms are 2.42 Å apart. Its largest moments, in μB, are 0.44 on P."}}, {"method": "HSE06, with r²SCAN's change to the finer mesh in its energy", "charge": 1, "stable_for_fermi_levels_eV": [1.38, 3.14], "net_spin_μB": 0, "structure": "One P lies 0.80 Å from a 4-fold site of Si, with 3 C at 1.80 Å and 3 Si at 2.47 to 2.48 Å. One S lies on a 4-fold site of C, with 3 Si at 2.14 to 2.16 Å and 1 P at 2.63 Å. Those two atoms are 2.63 Å apart.", "energy_eV": {"HSE06": -769.203}, "of_which_Kumagai_Oba_correction_eV": 0.248, "nearest_atoms": ["P 0.00 1.24 0.44", "S 0.00 -1.24 -0.44", "C -1.55 1.38 -0.47", "C 1.55 1.39 -0.47", "C 0.00 0.49 2.08", "Si 1.73 -2.31 0.24", "Si -1.73 -2.31 0.24", "Si 0.00 -1.31 -2.60", "Si -1.51 3.18 0.19", "Si 0.00 2.31 2.67", "Si 1.52 3.19 0.19"], "next_state_found": {"method": "HSE06, with r²SCAN's change to the finer mesh in its energy", "higher_by_eV": {"HSE06": 0.05}, "net_spin_μB": 0, "structure": "One P lies 0.84 Å from a 4-fold site of Si, with 3 C at 1.80 to 1.81 Å and 2 Si at 2.44 Å. One S lies on a 4-fold site of C, with 3 Si at 2.15 to 2.16 Å and 1 P at 2.66 Å. Those two atoms are 2.66 Å apart."}}, {"method": "HSE06, with r²SCAN's change to the finer mesh in its energy", "charge": -1, "stable_for_fermi_levels_eV": null, "net_spin_μB": 0, "structure": "One P lies 0.79 Å from a 4-fold site of Si, with 3 C at 1.81 Å and 3 Si at 2.49 to 2.50 Å. One S lies on a 4-fold site of C, with 3 Si at 2.12 to 2.44 Å and 1 P at 2.66 Å. Those two atoms are 2.66 Å apart. Of the host's other atoms, these have drawn together: Si–Si from 3.08 to 2.54 Å, Si–Si from 3.08 to 2.55 Å and Si–Si from 3.08 to 2.57 Å.", "energy_eV": {"HSE06": -762.839}, "of_which_Kumagai_Oba_correction_eV": 0.058}], "search": {"charges_tried": [-3, -2, -1, 0, 1, 2, 3, 4, 5], "r2SCAN_relaxations_in_the_small_cell": 419, "r2SCAN_relaxations_in_the_main_cell": 31, "HSE06_relaxations": 15}, "host_crystal": {"lattice": "relaxed in r²SCAN", "primitive_cell_Å": ["3.0775 0.0000 0.0000", "-1.5388 2.6652 0.0000", "0.0000 0.0000 10.0765"], "atoms_Å": ["Si 0.0000 0.0000 10.0762", "Si 0.0000 0.0000 5.0380", "Si 0.0000 1.7768 2.5194", "Si 1.5388 0.8884 7.5577", "C 0.0000 0.0000 1.8885", "C 0.0000 0.0000 6.9268", "C 0.0000 1.7768 4.4143", "C 1.5388 0.8884 9.4526"], "static_permittivity_in_r2SCAN_xx_yy_zz": [9.7, 9.7, 10.4], "supercells": {"small": {"atoms": 96, "nearest_image_Å": 10.7}, "main": {"atoms": 160, "nearest_image_Å": 12.3, "matrix": [[0, 4, 0], [2, -1, -1], [-5, -2, 0]], "k_point": [0.188, 0.145, 0.25]}, "large": {"atoms": 320, "nearest_image_Å": 15.9}}}, "notes_on_the_results": {"notes_with_values_in_HSE06_unless_they_name_another_method": ["P_Si–S_C(0) has a state whose carrier is too diffuse for this cell (37% of it is on the far half of the atoms), which isn't counted. As the cell gives it, it would be stable by up to 0.12 eV, so a level near that band may be missing."]}, "run_times": ["search of many r²SCAN relaxations, four at a time, in the small cell, 13 runs (96 atoms): 279 to 1,162 s each on 16 vCPUs (AMD EPYC).", "r²SCAN relaxation, in the main cell, 33 runs: 28 to 91 s each on 8 vCPUs (AMD EPYC).", "HSE06 band edges, in the primitive cell (8 atoms): 8 s on 32 vCPUs (AMD EPYC).", "r²SCAN band edges, in the primitive cell, 2 runs (8 atoms): 6 to 10 s each on 32 vCPUs (AMD EPYC).", "HSE06 relaxation, in the main cell, 16 runs: 5 to 12 s each on one H100.", "r²SCAN single point, in the main cell on 2×2×2 k-points, 21 runs: 31 to 87 s each on 16 vCPUs (AMD EPYC, Intel Xeon).", "r²SCAN single point, in the main cell, 9 runs: 14 to 47 s each on 8 vCPUs (AMD EPYC).", "r²SCAN relaxation, in the large cell: 31 s on 32 vCPUs (AMD EPYC).", "r²SCAN relaxation, in the large cell, 5 runs: 5 to 9 s each on one H100."]}